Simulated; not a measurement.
{"formula": "RbCoO2", "space_group": "I-42d", "property": "relaxed structure and formation energy", "method": {"name": "r²SCAN+U (U = 2.3 eV on Co)", "program": "dft", "known_error": "On oxides and halides with a U in our tests, it missed measured formation enthalpies by 0.03 eV per atom and volumes by 1% on average. Its competing phases and elements may have used any of our builds. Put on one zero, their energies agreed within 0.13 meV per atom in nine of ten, but about one magnetic run in fifty ended in another state."}, "notes": ["A learned potential took the relaxation's first steps, and DFT finished it. No distortion of lower symmetry was looked for, except any that an order of spins or orbitals brings, so the crystal may be unstable against one.", "The hull is built from a list of measured and predicted phases of these elements, in the same method. Most of those were relaxed by a learned potential and then loosely by DFT, which in a few left the potential's cell as it was.", "The energies of the metals with a U, and of O₂, F₂ and Cl₂, each have a shift that is fitted to measured formation enthalpies.", "The formation energy is relative to bcc Rb, Co's fitted energy and O₂'s fitted energy.", "In our tests on oxides, the gap in r²SCAN with a U missed measured ones by 0.5 eV on average, and was about as often too wide as too narrow.", "r²SCAN+U can choose the wrong magnetic order, or give one to a crystal that really has none."], "caution": "Some of these results are doubtful; see the notes after them.", "structure": {"cell": {"a": 5.928, "c": 7.31}, "sites": [["Rb", "4a", 0, 0, 0], ["Co", "4b", 0, 0, 0.5], ["O", "8d", 0.3945, 0.25, 0.125]], "relaxed_in": "r²SCAN+U (U = 2.3 eV on Co)", "before_relaxation": {"source": "a guess, made by putting other elements into another crystal's structure, and relaxing or resizing it with learned potentials", "space_group": "I-42d", "cell": {"a": 5.783, "c": 7.748}, "sites": [["Rb", "4a", 0, 0, 0], ["Co", "4b", 0, 0, 0.5], ["O", "8d", 0.3986, 0.25, 0.125]]}}, "values": {"formation_energy_eV_per_atom": -1.393, "energy_above_hull_meV_per_atom": 0, "band_gap_eV": 1.34, "gap_is_direct": true, "least_direct_gap_eV": 1.34, "density_g_per_cm3": 4.56, "volume_Å3_per_atom": 16.06, "magnetic_order": "antiferromagnetic", "kind_of_order_is_decided_in_this_method": true, "net_moment_μB_per_formula_unit": 0.0, "dimensions_of_bonding": 3, "is_polar": false, "nearest_neighbours_Å": {"Co–O": 1.85, "Rb–O": 2.92}, "neighbours": {"Rb": "8 O (4 at 2.92 and 4 at 3.18 Å)", "Co": "4 O at 1.85 Å [CoO₄ tetrahedron, angles 104 to 121°]", "O": "2 Co at 1.85 Å (140° apart) and 4 Rb (2 at 2.92 and 2 at 3.18 Å)"}, "shortest_distances_of_other_pairs_Å": {"Rb–Rb": 3.48, "Rb–Co": 3.48, "Co–Co": 3.48}, "lowest_mixture_of_other_formulas": [{"formula": "Rb4Co2O5", "space_group": "C2/c", "share_of_atoms": 0.458, "formation_energy_eV_per_atom": -1.423, "structure_is_by_analogy": true}, {"formula": "Co3O4", "space_group": "Fd-3m", "share_of_atoms": 0.292, "formation_energy_eV_per_atom": -1.309, "structure_is_from": "the Materials Project"}, {"formula": "Rb2CoO3", "space_group": "Cmce", "share_of_atoms": 0.25, "formation_energy_eV_per_atom": -1.4, "structure_is_from": "Alexandria"}], "energy_above_that_mixture_meV_per_atom": -9}, "measured": ["Measured on RbCoO2 (orthorhombic, Pbca): density 4.46 g/cm³ (powder, directly measured, not X-ray density)."], "notes_on_the_results": {"notes": ["Through its 4 O, Co shares corners with 4 Co (Co–O–Co 140°). That count leaves out Rb.", "Another structure of this formula, one from Alexandria in space group Cmcm, lies 5 meV per atom above the crystal, which counts as a tie, and its volume is about 22% larger.", "Occupations of the d shells' natural orbitals, out of 1 for each spin, with U = 2.3 eV on Co: Co, majority 0.99 × 4, 0.98 and minority 0.99, 0.38, 0.23 × 2, 0.22.", "The electrons with a U may settle in several states, and this is the lowest that a search found in this cell.", "The band gap is direct, at the zone-boundary point k = (0, 0, 1). Here k is in the reciprocal axes of the conventional cell."]}, "run_times": {"relaxation_and_ground_state": ["The learned potential PET-OMat, first guess at the structure, which DFT may not use (8 atoms): 10 s on 4 vCPUs (AMD EPYC).", "r²SCAN+U single point, 17 runs: from 8 s (8 atoms, 48 k-points, spin-polarised, light settings) to 85 s (16 atoms, 72 k-points, spin-polarised, light settings) on 4 vCPUs (Intel Xeon), summing to 7.2 min.", "r²SCAN+U single point, 5 runs (spin-polarised, light settings): from 6 s (16 atoms, 96 k-points) to 32 s (32 atoms, 36 k-points) on 16 vCPUs, summing to 94 s.", "r²SCAN+U search for the lowest filling of the orbitals, 3 runs (8 atoms, spin-polarised, light settings): from 32 s (3×3×3 k-mesh) to 2.4 min (16 k-points) on 4 vCPUs (Intel Xeon), summing to 4.0 min.", "r²SCAN+U relaxation, 2 runs (8 atoms, spin-polarised): 47 s (5×5×5 k-mesh, 6 steps) and 60 s (4×4×4 k-mesh, 9 steps) on 4 vCPUs (Intel Xeon).", "r²SCAN+U relaxation, 4 runs (8 atoms, spin-polarised): from 18 s to 34 s (both of those: 300 k-points, 2 steps) on 16 vCPUs (Intel Xeon), summing to 93 s.", "r²SCAN+U single point with band energies, 2 runs (8 atoms, 300 k-points, spin-polarised): 15 s (bands at 6 k-points) and 38 s (bands at 148 k-points) on 16 vCPUs (Intel Xeon).", "Together these used 1.9 vCPU-hours."]}}